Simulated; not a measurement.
{"formula": "CsFeF4", "space_group": "P4/nmm", "property": "magnetic ground state among collinear orders", "method": {"name": "r²SCAN+U (U = 2.5 eV on Fe)", "program": "dft", "known_error": "On oxides and halides with a U in our tests, it told rightly whether a magnet has a net moment or is an antiferromagnet in 158 of 184, missed measured ordered moments by 0.3 μB on average, and gave an order to 10 of 11 that really have none. Its competing phases and elements may have used one too. Put on one zero, their energies agreed within 0.13 meV per atom in nine of ten, but about one magnetic run in fifty ended in another state."}, "notes": ["The moments are spins alone, and a site's is that within a sphere whose radius is about 0.4 of its atom's shortest bond.", "A label such as F2 counts that element's sites, in the structure's order.", "In our tests on five chlorides and bromides, the gap in r²SCAN with a U was up to 1.5 eV too narrow. We have tested no fluoride, whose gap may be several eV too narrow."], "caution": "Some of these results are doubtful; see the notes after them.", "values": {"magnetic_order": "antiferromagnetic", "kind_of_order_is_decided_in_this_method": true, "net_moment_μB_per_formula_unit": 0.0, "site_moments_μB": {"Fe": [4.02, -4.02], "F2": [0.11, -0.11]}, "list_of_orders": [{"order": "the ground state's order (spins opposed in all of the Fe–Fe pairs at 3.92 Å and all at 6.52 Å)", "energy_meV_per_magnetic_atom": -91}, {"order": "spins opposed in all of the Fe–Fe pairs at 3.92 Å and none at 6.52 Å", "energy_meV_per_magnetic_atom": -91}, {"order": "spins opposed in 3/4 of the Fe–Fe pairs at 3.92 Å and all at 6.52 Å", "energy_meV_per_magnetic_atom": -69}, {"order": "spins opposed in 3/4 of the Fe–Fe pairs at 3.92 Å and none at 6.52 Å", "energy_meV_per_magnetic_atom": -69}, {"order": "parallel spins", "energy_meV_per_magnetic_atom": 0}]}, "structure": {"origin_choice": 2, "cell": {"a": 7.827, "c": 6.523}, "sites": [["Cs", "2a", 0.75, 0.25, 0], ["Cs", "2c", 0.25, 0.25, 0.0533], ["Fe", "4e", 0, 0, 0.5], ["F", "8i", 0.25, 0.5024, 0.4567], ["F", "8j", 0.0274, 0.0274, 0.7842]], "relaxed_in": "r²SCAN+U (U = 2.5 eV on Fe)", "starting_structure": "a calculated one from the Materials Project"}, "measured": ["The measured magnetic order is antiferromagnetic (Eibschütz et al., Solid State Communications, 1972).", "A real order can be non-collinear, or repeat over a longer distance than any of the few arrangements that are calculated."], "ground_state": {"method": "r²SCAN+U", "program": "dft", "energy_above_hull_meV_per_atom": 0}, "notes_on_the_results": {"notes": ["By their coarse meshes of k-points, the list's energies can be several meV off.", "Spins are opposed in all of the Fe–Fe pairs at 3.91 Å and in none at 5.53 Å. The pairs that F bridges at over 140° are Fe–F–Fe at 3.91 Å (164°), all opposed.", "This is the lowest state found from 16 collinear starts. The list's distances and energies, per Fe, are from rougher runs with fewer k-points, on the structure relaxed from parallel spins. With the two compared states relaxed and with the full k-points, this state lies 94 meV per Fe below parallel spins. The list leaves out further states, from −47 up."]}}